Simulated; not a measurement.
{"formula": "Sc9Ga3O2", "space_group": "P-3m1", "property": "magnetic ground state among collinear orders", "method": {"name": "r²SCAN", "program": "dft", "known_error": "On metals with no moment on V to Ni or in an f shell in our tests, it told rightly whether a magnet has a net moment or is an antiferromagnet in 4 of 7, gave moments to 7 of 18 that have no magnetic order, and made weak magnets' moments several times too large. Its competing phases and elements may have used one too. Put on one zero, their energies agreed within 0.13 meV per atom in nine of ten, but about one magnetic run in fifty ended in another state."}, "notes": ["The moments are spins alone, and a site's is that within a sphere whose radius is about 0.4 of its atom's shortest bond.", "A label such as Sc2 counts that element's sites, in the structure's order.", "The polarisation is averaged over about 0.1 eV.", "r²SCAN can give a metal moments that are too large, or that the real one lacks, and can choose the wrong order."], "caution": "Some of these results are doubtful; see the notes after them.", "values": {"magnetic_order": "ferromagnetic", "kind_of_order_is_decided_in_this_method": true, "net_moment_μB_per_formula_unit": 3.53, "magnetisation_T": 0.17, "site_moments_μB": {"Sc2": 0.26, "Ga2": -0.04}, "spin_polarisation_at_fermi_level_percent": 14, "list_of_orders": [{"order": "parallel spins", "energy_meV_per_magnetic_atom": 0}, {"order": "spins opposed in none of the Sc2–Sc2 pairs at 3.10 Å and 1/5 at 5.34 Å", "energy_meV_per_magnetic_atom": 4.5}, {"order": "spins opposed in 2/3 of the Sc2–Sc2 pairs at 3.10 Å and 73% at 5.34 Å", "energy_meV_per_magnetic_atom": 10.9}, {"order": "no moments", "energy_meV_per_magnetic_atom": 34}]}, "structure": {"cell": {"a": 6.168, "c": 7.554}, "sites": [["Sc", "3e", 0.5, 0, 0], ["Sc", "6i", 0.1656, 0.8344, 0.3342], ["Ga", "1a", 0, 0, 0], ["Ga", "2d", "1/3", "2/3", 0.6666], ["O", "2d", "1/3", "2/3", 0.163]], "relaxed_in": "r²SCAN", "starting_structure": "a calculated one from the Alexandria database"}, "ground_state": {"method": "r²SCAN", "program": "dft", "energy_above_hull_meV_per_atom": 23}, "notes_on_the_results": {"notes": ["By their coarse meshes of k-points, the list's energies can be several meV off.", "This is the lowest state found from 15 collinear starts. The list's distances and energies, per magnetic atom, are from rougher runs with fewer k-points, on the structure relaxed from parallel spins. With the full k-points, and relaxed only where that promised a gain, the best other state lies 4.4 meV per magnetic atom higher. The atoms that count as magnetic here are 2/3 of the Sc."]}}